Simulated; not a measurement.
{"material": "amorphous Zr₈₄Hf₁₀La₆ oxynitride with 8% N", "nominal_atomic_percent": {"Hf": 3.46, "La": 2.07, "N": 5.24, "O": 60.21, "Zr": 29.02}, "how_its_cells_were_made": "The learned potential PET-MAD-S 1.6 cooled 6 melts of about 100 atoms (starting temperature 3500 to 4200 K) at 81 to 760 K/ps, with its pressure corrected to DFT's, to 45% of their starting temperature, and then to 300 K in a few ps. VASP, in r²SCAN+rVV10 without spin, then relaxed each glass's atoms and volume at 0 K. Springs kept the hot anions from pairing. So fast a quench leaves more disorder than a real glass has, and the composition may really crystallise or unmix.", "cells": 6, "density": {"method": "The volume that VASP's r²SCAN+rVV10 gave after the learned potential's quench.", "known_error": "It was 4% from the measured density (root mean square) in 45 oxide glasses and dense films.", "g_per_cm3": 5.89}, "thermal_conductivity": {"method": "Calculated by the harmonic theory of Allen and Feldman, in r²SCAN+rVV10 without spin, by our plane-wave PAW DFT code. That relaxed each cell's atoms again at its volume, to 0.003 eV/Å, and found its force constants by perturbation theory, at 500 eV and Γ. They were interpolated to 4×4×4 wavevectors, with the long-ranged forces of the Born charges. A mode's diffusivity sums its couplings to the others by the heat flux, and we gave that sum's delta function a Gaussian's standard deviation of 1.1 to 1.2 meV, which is four spacings of the lower half of the modes. The modes have Bose–Einstein statistics, and the structure is frozen at every temperature. Anharmonicity, the long free paths of sound waves, any electrons' heat and a film's interfaces are left out.", "known_error": "It usually reads low, and it failed its check on films. For about 55 bulk oxide glasses at room temperature, it gave a median 0.8 of the measured value, and 0.65 to 1.1 for eight in ten. About a quarter of those were measured as diffusivities, which we multiplied by our own heat capacities. For 19 oxide and nitride films the median was 0.8 too, but that range was 0.5 to 1.6, and it predicted the changes between one laboratory's films no better than assuming none. In–Zn and In–Ga–Zn oxides read 0.45 to 0.75, and no oxide of Hf or Zr could be checked. Other temperatures are nearly unchecked, and the cold values can be much lower still, as Si₃N₄'s was at 100 K.", "numerical_tests": "In tests on three to fourteen oxide cells each, other k-points, a higher cutoff or HSE06 moved the value at 300 K by under 2%. Twice the atoms moved Al₂O₃'s by 2%, and SiO₂'s by −1 ± 8%. VASP's force constants, with our own sum, agreed within 3% in two cells.", "cautions": ["Some of these results are doubtful; see the notes after them."], "at_300_k_w_per_m_k": 0.944, "its_standard_error_over_the_cells": 0.01, "by_cell_at_300_k_w_per_m_k": {"1": 0.991, "2": 0.955, "3": 0.931, "4": 0.934, "5": 0.944, "6": 0.907}, "thermal_diffusivity_at_300_k_mm2_per_s": 0.386, "by_temperature_w_per_m_k": {"100 K": 0.453, "150 K": 0.644, "200 K": 0.781, "250 K": 0.877, "300 K": 0.944, "400 K": 1.03, "500 K": 1.07, "600 K": 1.1}, "notes_on_the_results": {"cautions": ["In cell 5, some interpolated modes away from Γ are imaginary, and are left out."]}}, "minimum_thermal_conductivity": {"method": "Cahill and Pohl's formula, for comparison, with the speeds of sound from Voigt's averages of VASP's r²SCAN+rVV10 elastic constants. For those a learned potential proposed how the ions follow a strain.", "known_error": "For about 75 oxides and nitrides, the value at 300 K was a median 1.0 times the measured one, and 0.7 to 1.6 for eight in ten. Such cells' Young's moduli average about a fifth under the measured ones, so the speeds are probably a tenth low.", "longitudinal_and_transverse_speeds_km_per_s": [5.53, 2.84], "at_300_k_w_per_m_k": 0.99, "at_high_temperature_w_per_m_k": 1.1}, "thermodynamics": {"method": "Our harmonic sums over the same r²SCAN+rVV10 modes of our DFT code, at constant volume.", "known_error": "They weren't checked against measurements. They leave out anharmonicity, expansion, the glass transition and the configurational entropy.", "heat_capacity_j_per_g_k": {"100 K": 0.164, "150 K": 0.255, "200 K": 0.326, "250 K": 0.378, "300 K": 0.415, "400 K": 0.461, "500 K": 0.488, "600 K": 0.503}, "vibrational_entropy_at_300_k_j_per_k_and_mole_of_atoms": 19.4, "zero_point_energy_mev_per_atom": 67.2}, "vibrations": {"method": "Our sums over the same harmonic r²SCAN+rVV10 modes and Allen–Feldman diffusivities of our DFT code, with the cells pooled. A participation ratio is 1 where all atoms share a mode's energy equally.", "known_error": "They weren't checked against measurements. In four cells of various glasses, VASP's wavenumbers agreed within about 5 cm⁻¹ (root mean square). So small a cell describes the lowest band poorly, and overstates a localised mode's participation ratio.", "columns": ["per cent of the modes", "their mean diffusivity in mm²/s", "per cent of the conductivity at 300 K", "their mean participation ratio at Γ", "per cent of the infrared intensity at Γ, by the Born charges of every cell"], "by_wavenumber_per_cm": {"0 to 50": [1.3, 1.028, 4.6, 0.14, 0.1], "50 to 100": [6.0, 0.581, 11.7, 0.24, 0.9], "100 to 150": [9.1, 0.472, 14.1, 0.29, 1.8], "150 to 200": [9.1, 0.438, 12.8, 0.37, 3.6], "200 to 250": [9.2, 0.396, 11.2, 0.41, 6.6], "250 to 300": [8.7, 0.362, 9.3, 0.44, 10.7], "300 to 350": [8.1, 0.323, 7.3, 0.42, 15.8], "350 to 400": [7.7, 0.318, 6.4, 0.4, 14.8], "400 to 450": [7.7, 0.325, 6.1, 0.38, 14.4], "450 to 500": [7.4, 0.303, 5.1, 0.35, 11.1], "500 to 550": [6.8, 0.294, 4.1, 0.33, 7.9], "550 to 600": [5.4, 0.271, 2.8, 0.3, 5.1], "600 to 650": [3.1, 0.248, 1.3, 0.28, 2.3], "650 to 700": [3.4, 0.276, 1.4, 0.29, 1.7], "700 to 750": [3.6, 0.253, 1.2, 0.23, 1.4], "750 to 800": [2.4, 0.169, 0.5, 0.13, 1.1], "800 to 850": [0.8, 0.12, 0.1, 0.07, 0.6], "850 to 900": [0.1, 0.05, 0.0, 0.02, 0.1]}}, "dielectric_response": {"method": "Perturbation theory in r²SCAN+rVV10 by our DFT code, on a shifted 2×2×2 mesh, with the ions' part from the harmonic modes at Γ. One soft mode can dominate that part in a cell, so these are medians over every cell.", "known_error": "These weren't themselves checked against measurements. In 356 oxide cells both constants were a median 2% above those of a method in VASP, whose static constant erred by about 25% against measured oxides. That one was 1.6 to 1.8 times too high for five of nine films with much La or Zr, and only 0.4 to 0.6 of the four highest measured constants, those of Nb₂O₅, SrTa₂O₆, LaLuO₃ and a bismuth borate.", "electronic_dielectric_constant": 4.87, "static_dielectric_constant": 24.9, "mean_born_charges_e": {"Hf": 5.12, "La": 4.37, "N": -3.24, "O": -2.62, "Zr": 5.09}}, "notes_on_the_results": {"remarks": ["3 of the 6 melts showed Bragg peaks at first, and ended amorphous only when cooled again, faster."]}, "run_times": ["r²SCAN+rVV10 relaxation, perturbation theory with a field and Allen–Feldman sums in our DFT code, 6 runs (99 to 101 atoms): 589 to 713 s each on 16 vCPUs (AMD EPYC)."]}